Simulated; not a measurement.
{"material": "amorphous Al₅₄Ba₂₅Si₁₆Zr₅ oxide", "nominal_atomic_percent": {"Al": 21.77, "Ba": 10.08, "O": 59.68, "Si": 6.45, "Zr": 2.02}, "how_its_cells_were_made": "The learned potential PET-MAD-S 1.6 cooled 6 melts of about 101 atoms (starting temperature 3200 to 4100 K) at 71 to 90 K/ps, with its pressure corrected to DFT's, to 45% of their starting temperature, and then to 300 K in a few ps. VASP, in r²SCAN+rVV10 without spin, then relaxed each glass's atoms and volume at 0 K. Springs kept the hot anions from pairing. So fast a quench leaves more disorder than a real glass has, and the composition may really crystallise or unmix.", "cell": "Number 6 of 6. One cell's values scatter about the glass's.", "atoms_in_the_cell": {"Al": 22, "Ba": 10, "O": 61, "Si": 7, "Zr": 2}, "structure": {"method": "A learned potential's quench, last relaxed in r²SCAN+rVV10 by our DFT code.", "cubic_cell_side_angstrom": 11.199, "positions_angstrom": {"Al": [[10.38, 4.82, 7.29], [3.29, 0.0, 7.35], [10.38, 0.78, 2.73], [10.32, 2.35, 8.4], [1.08, 0.61, 9.97], [0.04, 9.39, 4.1], [6.11, 8.96, 7.22], [7.94, 10.43, 10.0], [5.87, 8.06, 10.95], [10.78, 7.58, 6.91], [5.02, 10.2, 0.86], [9.47, 1.94, 11.14], [7.52, 0.66, 1.59], [8.21, 8.63, 5.07], [0.57, 11.16, 7.07], [3.38, 1.08, 1.02], [5.08, 5.14, 9.94], [10.64, 9.49, 9.23], [6.03, 4.68, 6.99], [2.07, 8.86, 5.9], [2.0, 0.06, 4.36], [7.52, 3.26, 9.41]], "Ba": [[2.44, 7.28, 9.21], [2.79, 3.37, 7.56], [8.73, 3.87, 3.0], [8.08, 0.94, 6.22], [1.48, 4.0, 0.44], [1.28, 5.87, 4.43], [9.12, 6.64, 10.49], [1.89, 9.33, 1.25], [5.1, 10.3, 4.27], [5.45, 6.16, 2.59]], "O": [[10.23, 1.87, 4.17], [7.15, 5.77, 6.24], [9.03, 5.72, 8.03], [0.77, 6.84, 0.51], [0.39, 8.39, 5.6], [1.36, 3.0, 5.1], [10.23, 2.03, 1.49], [0.29, 6.01, 6.77], [4.28, 2.56, 1.04], [2.74, 7.37, 6.55], [11.02, 7.9, 8.6], [8.6, 2.62, 8.18], [6.0, 3.12, 6.25], [10.12, 3.93, 5.73], [4.49, 8.53, 0.78], [5.84, 4.51, 0.27], [7.19, 7.69, 0.86], [4.35, 0.18, 10.9], [5.22, 6.86, 9.92], [9.48, 9.2, 4.04], [2.03, 9.89, 7.3], [10.37, 10.53, 7.86], [6.27, 4.07, 3.76], [3.38, 4.77, 9.76], [5.2, 8.0, 6.08], [6.3, 9.74, 10.43], [6.53, 10.42, 1.79], [3.16, 0.48, 5.67], [7.18, 7.79, 8.08], [9.17, 9.26, 10.13], [0.37, 10.71, 2.86], [2.25, 4.05, 2.83], [9.06, 7.57, 6.25], [7.33, 0.04, 8.58], [0.02, 3.83, 8.45], [2.44, 9.5, 4.3], [7.21, 9.71, 6.02], [6.17, 2.26, 10.21], [1.66, 0.89, 8.29], [0.51, 10.95, 5.3], [6.88, 2.28, 1.54], [8.29, 0.57, 11.16], [3.85, 6.39, 4.43], [10.7, 1.51, 9.91], [4.82, 10.09, 7.82], [6.22, 1.42, 4.32], [4.47, 5.49, 6.91], [7.21, 8.12, 3.68], [9.77, 8.01, 1.44], [1.89, 1.3, 0.15], [8.7, 3.48, 10.71], [10.87, 1.69, 6.78], [6.35, 4.48, 8.76], [10.54, 5.59, 2.36], [2.28, 1.41, 3.21], [8.79, 11.18, 2.57], [0.57, 7.92, 2.99], [0.79, 10.1, 10.2], [3.85, 10.91, 2.03], [3.96, 3.03, 4.62], [4.22, 1.35, 8.1]], "Si": [[4.15, 6.78, 5.95], [8.01, 6.69, 7.21], [5.77, 2.9, 0.52], [11.02, 7.03, 1.83], [2.54, 2.87, 3.84], [5.63, 2.88, 4.65], [10.98, 2.59, 5.4]], "Zr": [[8.21, 8.99, 2.2], [5.46, 0.4, 9.23]]}}, "density": {"method": "The volume that VASP's r²SCAN+rVV10 gave after the learned potential's quench.", "known_error": "It was 4% from the measured density (root mean square) in 45 oxide glasses and dense films.", "g_per_cm3": 3.93}, "thermal_conductivity": {"method": "Calculated by the harmonic theory of Allen and Feldman, in r²SCAN+rVV10 without spin, by our plane-wave PAW DFT code. That relaxed the cell's atoms again at its volume, to 0.003 eV/Å, and found its force constants by perturbation theory, at 500 eV and Γ. They were interpolated to 4×4×4 wavevectors, with the long-ranged forces of the Born charges. A mode's diffusivity sums its couplings to the others by the heat flux, and we gave that sum's delta function a Gaussian's standard deviation of 1.3 meV, which is four spacings of the lower half of the modes. The modes have Bose–Einstein statistics, and the structure is frozen at every temperature. Anharmonicity, the long free paths of sound waves, any electrons' heat and a film's interfaces are left out.", "known_error": "It usually reads low, and it failed its check on films. For about 55 bulk oxide glasses at room temperature, it gave a median 0.8 of the measured value, and 0.65 to 1.1 for eight in ten. About a quarter of those were measured as diffusivities, which we multiplied by our own heat capacities. For 19 oxide and nitride films the median was 0.8 too, but that range was 0.5 to 1.6, and it predicted the changes between one laboratory's films no better than assuming none. In–Zn and In–Ga–Zn oxides read 0.45 to 0.75, and no oxide of Hf or Zr could be checked. Other temperatures are nearly unchecked, and the cold values can be much lower still, as Si₃N₄'s was at 100 K.", "cautions": ["Some of these results are doubtful; see the notes after them."], "at_300_k_w_per_m_k": 0.73, "along_x_y_and_z_at_300_k_w_per_m_k": [0.807, 0.698, 0.686], "by_temperature_w_per_m_k": {"100 K": 0.353, "150 K": 0.495, "200 K": 0.598, "250 K": 0.674, "300 K": 0.73, "400 K": 0.804, "500 K": 0.847, "600 K": 0.875}, "notes_on_the_results": {"cautions": ["In this cell, some interpolated modes away from Γ are imaginary, and are left out."]}}, "dielectric_response": {"method": "Perturbation theory in r²SCAN+rVV10 by our DFT code, on a shifted 2×2×2 mesh, with the ions' part from the harmonic modes at Γ. One soft mode can dominate that part in a cell.", "known_error": "These weren't themselves checked against measurements. In 356 oxide cells both constants were a median 2% above those of a method in VASP, whose static constant erred by about 25% against measured oxides. That one was 1.6 to 1.8 times too high for five of nine films with much La or Zr, and only 0.4 to 0.6 of the four highest measured constants, those of Nb₂O₅, SrTa₂O₆, LaLuO₃ and a bismuth borate.", "electronic_dielectric_constant": 2.92, "static_dielectric_constant": 11.1, "mean_born_charges_e": {"Al": 2.65, "Ba": 2.68, "O": -1.89, "Si": 3.13, "Zr": 4.27}}, "run_times": ["r²SCAN+rVV10 relaxation, perturbation theory with a field and Allen–Feldman sums in our DFT code (102 atoms): 535 s on 16 vCPUs (AMD EPYC)."]}